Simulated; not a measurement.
{"formula": "Sc2TiAl", "space_group": "P4/mmm", "property": "plasma frequency and Fermi velocity", "method": {"name": "r²SCAN", "program": "The DFT code and BoltzTraP2 26.3.1", "known_error": "In our tests on 28 metals, its plasma frequencies missed the measured ones by 13% in the median and were mostly too high, most of all in the magnets Fe and FeSn, at 1.7 and 2.6 times the measured."}, "notes": ["BoltzTraP2 interpolated the bands from 231 irreducible k-points. The sums over the Fermi surface are at 300 K, without spin–orbit coupling. The plasma frequency is Drude's, unscreened. All electrons are taken to have one mean free path λ, which isn't calculated. Correlations that make electrons heavier are left out.", "These are the figures of the magnetic order that is given, and can change much with that order.", "The remaining notes are on the crystal's structure and ground state.", "r²SCAN can give a metal moments that are too large, or that the real one lacks, and can choose the wrong order."], "caution": "The crystal's structure or ground state is in some doubt; see the notes after the results.", "structure": {"cell": {"a": 4.372, "c": 4.24}, "sites": [["Sc", "2e", 0, 0.5, 0.5], ["Ti", "1a", 0, 0, 0], ["Al", "1c", 0.5, 0.5, 0]], "relaxed_in": "r²SCAN", "starting_structure": "a calculated one from the Alexandria database"}, "values": {"plasma_frequency_eV": 3.09, "rms_fermi_velocity_1e5_m_per_s": 3.51, "resistivity_times_mean_free_path_1e-16_ohm_m2": 18.7, "lowest_plasma_frequency_eV": 2.84, "highest_plasma_frequency_eV": 3.54, "resistivity_times_mean_free_path_along_best_axis_1e-16_ohm_m2": 14.0, "resistivity_times_mean_free_path_along_worst_axis_1e-16_ohm_m2": 22.6, "spin_polarisation_of_current_percent": -1}, "ground_state": {"method": "r²SCAN", "program": "dft", "energy_above_hull_meV_per_atom": 59, "magnetic_order": "ferromagnetic", "kind_of_order_is_decided_in_this_method": false}, "notes_on_the_results": {"notes": ["The plasma frequency is 2.84 eV in the ab plane and 3.54 along c, with a root mean square of 3.09.", "The resistivity times λ is 22.6 × 10⁻¹⁶ Ω m² in the ab plane and 14.0 along c, with a harmonic mean of 18.7.", "The mean plasma frequency is 2.18 eV for the majority spin and 2.19 eV for the minority spin, which add in squares. In these sums the two spins have 0.34 and 0.26 states per eV and atom, with root-mean-square velocities of 3.27 and 3.81 × 10⁵ m/s. With one relaxation time, the current's spin polarisation is 1%, in favour of the minority spin.", "The remaining notes are on the crystal's structure and ground state.", "The magnetic order is undecided, since the lowest states are too close to rank with confidence."]}, "run_times": {"this_property": ["r²SCAN single point with band energies, 3 runs (4 atoms, 2,560 k-points, spin-polarised): from 5 s (bands at 100 k-points) to 12 s (bands at 231 k-points) on 16 vCPUs, summing to 23 s.", "BoltzTraP2, band interpolation and Boltzmann transport, 2 runs (4 atoms, 8 bands): 7 s (100 irreducible k-points) and 7 s (231 irreducible k-points) on 4 vCPUs (AMD EPYC).", "Together these used 7.1 vCPU-minutes."]}}